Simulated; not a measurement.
{"formula": "Tl3ReClF6", "space_group": "P4/mbm", "property": "refractive index and optical absorption", "method": {"name": "r²SCAN by independent particles, moved to HSE06's gap, without excitons, local fields, phonons or spin–orbit coupling", "program": "dft", "known_error": "We have no test on magnets, and in our tests on 54 other crystals with direct gaps over 1.2 eV, it missed the refractive index measured below the gap by 3% on average."}, "notes": ["In a magnet one shift for all transitions is crude, and those within an ion's own shell, which colour many such crystals, are missing. With Tl, spin–orbit coupling could lower the edge by anything from almost nothing to about 1.2 eV, and no value from this spectrum is corrected for that. If p, d or f levels of Tl and Re form a band edge, spin–orbit coupling mixes them, which can brighten a weak or forbidden transition, though not one that parity forbids, and can shrink the spread between polarisations.", "Spin–orbit coupling, which is left out, may change the gap and this spectrum.", "The onsets share the error of HSE06's gap. In our one test on a magnet of a 4d or 5d metal HSE06's gap was about 2 eV wider than the measured one, and in 44 magnetic insulators of 3d metals it missed by 0.7 eV on average.", "The remaining notes are on the crystal's structure and ground state.", "With spin–orbit coupling a gap in r²SCAN is usually too narrow, so it needn't be nearer the real one than the gap without.", "The magnetic orders were compared without spin–orbit coupling, which is strong on Re, and can change which is lowest.", "r²SCAN can choose the wrong magnetic order, or give one to a crystal that really has none."], "caution": "The crystal's structure or ground state is in some doubt; see the notes after the results.", "structure": {"cell": {"a": 8.409, "c": 6.211}, "sites": [["Tl", "2a", 0, 0, 0], ["Tl", "4h", 0.1796, 0.6796, 0.5], ["Re", "2d", 0, 0.5, 0], ["Cl", "2b", 0, 0, 0.5], ["F", "4g", 0.1651, 0.6651, 0], ["F", "8k", 0.3864, 0.8864, 0.2301]], "relaxed_in": "r²SCAN", "starting_structure": "a calculated one from the Open Quantum Materials Database"}, "values": {"refractive_index_at_long_wavelengths": 1.82, "electronic_permittivity": 3.31, "refractive_index_at_589_nm": 1.85, "refractive_index_at_589_nm_by_polarisation": {"across c": 1.85, "along c": 1.87}, "birefringence_at_long_wavelengths": 0.021, "birefringence_at_589_nm": 0.024, "abbe_number": 33, "onset_of_direct_absorption_at_1_per_μm_eV": 4.27, "onset_above_band_gap_eV": 0.75, "onset_of_direct_absorption_at_10_per_μm_eV": 5.71, "direct_absorption_at_589_nm_per_μm": 0, "efficiency_of_an_ideal_solar_cell_0.5_μm_thick_by_direct_absorption_percent": 0.1}, "ground_state": {"method": "r²SCAN", "program": "dft", "energy_above_hull_meV_per_atom": 17, "magnetic_order": "ferromagnetic", "kind_of_order_is_decided_in_this_method": false}, "notes_on_the_results": {"notes": ["Every transition is moved up by 1.24 eV, which makes the least direct gap 3.56 eV, as in HSE06. The band gap in HSE06 is 3.52 eV, and without phonons nothing is absorbed between the two.", "The transition across r²SCAN's least direct gap, at A, is forbidden or nearly so: its Kane energy 2|p|²/m is under 0.01 eV. The first transition at that point whose mean Kane energy is 1 eV or more lies 1.23 eV higher.", "Direct absorption that is under 1 per μm, but can still matter in a thick piece, begins at the least direct gap of 3.56 eV.", "Some polarisation reaches 1 per μm at 4.19 eV, and at 4.52 eV all of them do, a spread of 0.33 eV. By axis, it is first reached at 4.19 eV across c and 4.49 eV along c. In between, the strongest absorption falls back to 0.84 per μm, at 4.44 eV.", "Up to 11 eV, the mean ε₂, smoothed by 0.1 eV, has peaks of 2.9 at 6.7 eV and 6.9 at 8.4 eV.", "The remaining notes are on the crystal's structure and ground state.", "The magnetic order is undecided, since the lowest states are too close to rank with confidence.", "The gap depends on the order: in r²SCAN and on the same k-points, another state, with opposed spins and no net moment, has a gap that is 0.05 eV wider.", "Without a U, the gap in r²SCAN of a compound with moments on an open d shell can be several times too narrow."]}, "run_times": {"this_property": ["HSE06 single point (22 atoms, 16 k-points, spin-polarised): 39 s on 16 vCPUs (Intel Xeon).", "r²SCAN single point with independent-particle optics (22 atoms, 150 k-points, 201 bands, k·p interpolation between the k-points, spin-polarised): 2.0 min on 16 vCPUs (Intel Xeon).", "r²SCAN single point with independent-particle optics (22 atoms, 150 k-points, 1 k-point for the optics, 46 empty bands, spin-polarised): 58 s on 16 vCPUs (Intel Xeon).", "Together these used 58 vCPU-minutes."]}}